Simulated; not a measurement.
{"formula": "Ti2V2Mo", "space_group": "C2/m", "property": "orbital make-up of the electronic states", "method": {"name": "r²SCAN, with Löwdin's projections of the states", "program": "our DFT code", "known_error": "In our tests on 61 crystals, our DFT code and VASP agreed within 0.05 eV on a centre and 1 point on a share nine times in ten, but another choice of orbitals often changes a share by 10 to 60% of itself, and typically moves a centre by 0.1 eV, or by 0.3 for an early metal's d and 0.7 for a metal's p."}, "notes": ["Our DFT code projects the states on free atoms' orbitals, made orthogonal by Löwdin's method, and our own script averages over energy, so counts and shares are approximate.", "A shell's centre is the mean energy of the middle 80% of its filled states, over all its element's atoms, and its marks are the means around their 10% and 90% points. Its count includes its share of the bonds, so a formally empty shell has one too.", "Energies are from the Fermi level, and states are counted down to −17 eV. A shell may have gaps between its marks, so its centre is a mean and needn't be a level. Weight in a distant band can pull a mark far out, and the centre too.", "Densities of states are of both spins, and are converged to about 5%, except beside narrow peaks and in dips. Those at the Fermi level are averaged over about 0.1 eV, so beside a steep edge they take in its tail.", "The rest of the states lies in shells that aren't named, such as most elements' outer s, or in no orbital, as between the atoms. Most metals' empty p shells aren't projected on, so their neighbours' counts and shares take in part of that weight."], "caution": "The crystal's structure or ground state is in some doubt; see the notes after the results.", "values": {"filled_shells": {"Ti 3d": {"electrons_per_atom": 2.9, "centre_eV": -1.34, "lower_mark_eV": -3.0, "upper_mark_eV": -0.2}, "V 3d": {"electrons_per_atom": 3.9, "centre_eV": -1.36, "lower_mark_eV": -2.9, "upper_mark_eV": -0.3}, "Mo 4d": {"electrons_per_atom": 5.6, "centre_eV": -2.03, "lower_mark_eV": -3.4, "upper_mark_eV": -0.7}}, "states_at_the_fermi_level_per_eV_per_atom": 1.25, "mean_states_per_eV_per_atom_in_ranges_from_the_fermi_level": {"−1.5 to 0 eV": 1.52, "−0.3 to 0 eV": 1.49, "0 to 0.3 eV": 1.16, "0 to 1.5 eV": 0.89}, "shares_at_the_fermi_level_percent": {"V 3d": 39, "Ti 3d": 37, "Mo 4d": 10, "the rest": 14}, "states_at_the_fermi_level_per_eV_per_atom_of_its_element": {"Ti 3d": 1.16, "V 3d": 1.23, "Mo 4d": 0.6}}, "structure": {"cell": {"a": 9.842, "b": 3.11, "c": 6.919, "beta": 133.86}, "sites": [["Ti", "4i", 0.4115, 0, 0.6055], ["V", "4i", 0.2275, 0, 0.83], ["Mo", "2a", 0, 0, 0]], "relaxed_in": "r²SCAN", "starting_structure": "a calculated one from the Alexandria database"}, "ground_state": {"method": "r²SCAN", "program": "our DFT code", "energy_above_hull_meV_per_atom": 42, "magnetic_order": "antiferromagnetic", "kind_of_order_is_decided_in_this_method": false}, "notes_on_the_results": {"notes": ["Within 1.5 eV of the Fermi level the density of states, per eV and atom and averaged over about 0.1 eV, is highest (1.79) at −1.20 eV. It stays above half of that from −1.73 to +0.58 eV, which reaches beyond those 1.5 eV. Within 1.5 eV of the Fermi level it is lowest (0.65) at +1.05 eV.", "The remaining notes are on the crystal's structure and ground state.", "The magnetic order is undecided, since the lowest states are too close to rank with confidence. DFT often gives a metal weak moments that the real one lacks, so this one's may not be real."]}, "run_times": {"this_property": ["Our DFT code, r²SCAN single point with density of states (10 atoms, 275 k-points, 2,100-point k-mesh for the density of states, spin-polarised): 76 s on 16 vCPUs (AMD EPYC)."]}}